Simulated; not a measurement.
{"formula": "TaNbSi2As2", "space_group": "P4mm", "property": "surface energy and work function", "of": {"face": "(1 0 0)", "terminations": ["NbSiAs, with TaSiAs at 1.75 Å beneath it as cut", "TaSiAs, with NbSiAs at 1.75 Å beneath it as cut"]}, "method": {"name": "r²SCAN on a slab", "program": "dft", "known_error": "In our r²SCAN tests, work functions were 0.2 eV too low on average and up to 0.7 (37 faces of 16 crystals), and five elements' mean surface energies within 21% of measurement; compounds' are untested."}, "notes": ["The surface stress is rough: in our test on one face of a metal, it went from 0.8 to 1.9 N/m with the mesh and the thickness.", "The slab's two sides differ, so its energy and stress are their means, and any pair of numbers is in the order of the terminations.", "The slab is bare and stoichiometric. A learned potential (PET-OMat) chose its cut and starting positions, from which r²SCAN relaxed it, with its middle held. A reconstruction may have been missed, and no other thickness was tried.", "The values leave out spin–orbit coupling."], "values": {"mean_surface_energy_J_per_m2": 1.99, "work_function_eV": [4.43, 4.54], "mean_tensile_surface_stress_averaged_over_directions_N_per_m": 0.9, "outer_atoms_move_out_from_slab_middle_A": [{"Nb": -0.15, "Si": -0.02, "As": -0.1}, {"Ta": -0.21, "Si": 0.0, "As": -0.08}]}, "structure": {"cell": {"a": 3.502, "c": 7.893}, "sites": [["Ta", "1a", 0, 0, 0], ["Nb", "1b", 0.5, 0.5, 0.4911], ["Si", "2c", 0.5, 0, 0.7462], ["As", "1a", 0, 0, 0.3582], ["As", "1b", 0.5, 0.5, 0.1322]], "relaxed_in": "r²SCAN", "starting_structure": "a calculated one from the Open Quantum Materials Database", "slab": {"atoms": 24, "thickness_A": 14.0, "surface_cell": {"a": 3.5, "b": 7.89, "gamma": 90.0}}}, "ground_state": {"method": "r²SCAN", "program": "dft", "energy_above_hull_meV_per_atom": 0, "magnetic_order": "none"}, "notes_on_the_results": {"notes": ["The cut breaks 7.2 Nb–As (2.69 Å), 7.2 Si–Si (2.48 Å), 7.2 Ta–As (2.69 Å), 3.6 Nb–Nb (3.50 Å), 3.6 Nb–Si (2.67 Å), 3.6 Ta–Si (2.66 Å) and 3.6 Ta–Ta (3.50 Å) bonds per nm², besides 7.2 As–As (3.05 Å) contacts, for the two new faces together.", "Another cut of this face gives 2.07 J/m²."]}, "run_times": {"this_property": ["The learned potential PET-OMat, first guess at the structure, which DFT may not use (6 atoms): 9 s on 4 vCPUs (AMD EPYC).", "The learned potential PET-OMat, screening and relaxations of candidate slabs, 3 runs (at most 112 atoms): from 38 s (1 face) to 2.6 min (12 faces) on 16 vCPUs (AMD EPYC), summing to 4.0 min.", "r²SCAN relaxation in a fixed cell, 5 runs (cell with vacuum): from 18 s (12 atoms, 121 k-points, 5 steps) to 96 s (60 atoms, 30 k-points, 7 steps) on 16 vCPUs, summing to 5.4 min.", "r²SCAN single point, 4 runs: from 30 s (6 atoms, 2,304 k-points) to 89 s (6 atoms, 2,352 k-points) on 4 vCPUs (Intel Xeon), summing to 3.6 min.", "r²SCAN single point, 6 runs: from 26 s (12 atoms, 1,216 k-points) to 3.0 min (48 atoms, 64 k-points, cell with vacuum) on 16 vCPUs, summing to 8.2 min.", "Together these used 4.9 vCPU-hours.", "These runs were for 5 cuts of its faces together."]}}